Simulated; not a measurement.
{"formula": "Sc2Cu7", "space_group": "R-3m", "property": "orbital make-up of the electronic states", "method": {"name": "r²SCAN, with Löwdin's projections of the states", "program": "our DFT code", "known_error": "In our tests on 61 crystals, our DFT code and VASP agreed within 0.05 eV on a centre and 1 point on a share nine times in ten, but another choice of orbitals often changes a share by 10 to 60% of itself, and typically moves a centre by 0.1 eV, or by 0.3 for an early metal's d and 0.7 for a metal's p."}, "notes": ["Our DFT code projects the states on free atoms' orbitals, made orthogonal by Löwdin's method, and our own script averages over energy, so counts and shares are approximate.", "A shell's centre is the mean energy of the middle 80% of its filled states, over all its element's atoms, and its marks are the means around their 10% and 90% points. Its count includes its share of the bonds, so a formally empty shell has one too.", "Energies are from the Fermi level, and states are counted down to −12 eV, or −17 for Sc 3d. A shell may have gaps between its marks, so its centre is a mean and needn't be a level. Weight in a distant band can pull a mark far out, and the centre too.", "Densities of states are of both spins, and are converged to about 5%, except beside narrow peaks and in dips. Those at the Fermi level are averaged over about 0.1 eV, so beside a steep edge they take in its tail.", "The rest of the states lies in shells that aren't named, such as most elements' outer s, or in no orbital, as between the atoms. Most metals' empty p shells aren't projected on, so their neighbours' counts and shares take in part of that weight.", "The d shell of Sc is wide enough to take in part of the neighbours' states, so its weight in the filled states and at the Fermi level can be too high."], "values": {"filled_shells": {"Sc 3d": {"electrons_per_atom": 1.9, "centre_eV": -2.21, "lower_mark_eV": -5.0, "upper_mark_eV": -0.2}, "Cu 3d": {"electrons_per_atom": 9.7, "centre_eV": -3.3, "lower_mark_eV": -4.5, "upper_mark_eV": -2.1}}, "states_at_the_fermi_level_per_eV_per_atom": 0.68, "mean_states_per_eV_per_atom_in_ranges_from_the_fermi_level": {"−1.5 to 0 eV": 0.45, "−0.3 to 0 eV": 0.6, "0 to 0.3 eV": 0.67, "0 to 1.5 eV": 0.69}, "shares_at_the_fermi_level_percent": {"Sc 3d": 44, "Cu 3d": 19, "the rest": 37}, "states_at_the_fermi_level_per_eV_per_atom_of_its_element": {"Sc 3d": 1.33, "Cu 3d": 0.16}}, "structure": {"cell": {"a": 4.893, "c": 36.422}, "sites": [["Sc", "6c", 0, 0, 0.3515], ["Sc", "6c", 0, 0, 0.449], ["Cu", "3a", 0, 0, 0], ["Cu", "6c", 0, 0, 0.1111], ["Cu", "6c", 0, 0, 0.2223], ["Cu", "9d", 0.5, 0, 0.5], ["Cu", "18h", 0.1653, 0.8347, 0.7222]], "relaxed_in": "r²SCAN", "starting_structure": "a calculated one from the Alexandria database"}, "ground_state": {"method": "r²SCAN", "program": "our DFT code", "energy_above_hull_meV_per_atom": 45, "magnetic_order": "none"}, "notes_on_the_results": {"notes": ["Within 1.5 eV of the Fermi level the density of states, per eV and atom and averaged over about 0.1 eV, is highest (0.78) at +0.85 eV. Within 1.5 eV of the Fermi level it is lowest (0.34) at −1.20 eV.", "The remaining notes are on the crystal's structure and ground state.", "The crystal lies 45 meV per atom above another structure of this formula, one from our own calculations in space group C2/m."]}, "run_times": {"this_property": ["Our DFT code, r²SCAN single point with density of states (18 atoms, 9×9×9 k-mesh, 16×16×16 k-mesh for the density of states): 3.1 min on 16 vCPUs (Intel Xeon)."]}}